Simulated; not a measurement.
{"formula": "KTl2TbBr6", "space_group": "R3", "property": "band gap", "method": {"name": "HSE06, without phonons or spin–orbit coupling, but for the values that name the coupling", "program": "Our DFT code (and our DFT code for the ground state's spin–orbit coupling)", "known_error": "In our tests on ten halides of Tl or Pb, HSE06 without spin–orbit coupling missed the measured gap by 0.3 eV on average, either way."}, "notes": ["HSE06's band edges were sought on its k-mesh, at points where the ground state's bands lie at or near their edges, and where its own levels pointed to a narrower gap. So a place that symmetry doesn't fix is usually taken from those bands, and is only rough.", "Real 4f levels can lie within the gap, and absorb light below it.", "In our tests on five halides of Tl or Pb, HSE06's gap with the coupling was 0.4 to 1.0 eV narrower than the measured one.", "Coordinates of k are in the reciprocal axes of the conventional cell.", "The remaining notes are on the crystal's structure and ground state.", "Tb is calculated as trivalent, with its 4f electrons held in the core, so their moment and levels are left out. Its PAW file is pslibrary's, regenerated with an added f projector that was set by agreement with VASP."], "values": {"band_gap_eV": 4.89, "gap_type": "indirect", "valence_top_at": "zone-boundary point k = (0, 0, 1.5)", "conduction_bottom_at": "near k = (0.14, 0.34, 0.95)", "least_direct_gap_eV": 4.94, "least_direct_gap_at": "zone-boundary point k = (0, 0, 1.5)", "band_gap_with_spin_orbit_eV": 4.46, "least_direct_gap_with_spin_orbit_eV": 4.55}, "structure": {"cell": {"a": 8.137, "c": 19.076}, "sites": [["K", "3a", 0, 0, 0], ["Tl", "3a", 0, 0, 0.2185], ["Tl", "3a", 0, 0, 0.733], ["Tb", "3a", 0, 0, 0.5103], ["Br", "9b", 0.022, 0.7403, 0.6018], ["Br", "9b", 0.076, 0.3505, 0.0999]], "relaxed_in": "r²SCAN+rVV10", "starting_structure": "a calculated one from the Alexandria database"}, "ground_state": {"method": "r²SCAN+rVV10", "program": "Our DFT code, and our DFT code for spin–orbit coupling", "energy_above_hull_meV_per_atom": 35, "band_gap_eV": 4.34, "band_gap_with_spin_orbit_eV": 3.91, "magnetic_order_without_4f_moments": "none"}, "notes_on_the_results": {"notes": ["The gap with spin–orbit coupling is HSE06's, less the 0.43 eV that the coupling takes from the gap in r²SCAN+rVV10 on this structure. That is only an estimate. The least direct gap with it is estimated in the same way. HSE06 itself wasn't run with the coupling, which the build that ran it can't add with 4f electrons in the core.", "The remaining notes are on the crystal's structure and ground state.", "The earlier builds can't add it with PAW files that hold 4f electrons in the core. The two runs' gaps are 3.91 eV with the coupling and 4.34 eV without it, and the gap that is given adds that change to the ground state's own."]}, "run_times": {"this_property": ["Our DFT code, HSE06 single point with band energies (10 atoms, 16 k-points, bands at 4 k-points): 42 s on 16 vCPUs (AMD EPYC)."]}}